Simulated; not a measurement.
{"formula": "Hf3Fe2Ir", "space_group": "P4/mmm", "property": "Bader charges", "method": {"name": "r²SCAN, with Bader's analysis of the density", "program": "our DFT code", "known_error": "In our tests on over 100 crystals, our DFT code's and VASP's mean charges of an element differed by 0.01 e in the median, and by about 0.3 e at most, in perchlorates, where our DFT code's match a calculation with all the electrons."}, "notes": ["Sites are numbered by element in the order of the structure's list, and are given only where an element's atoms differ by 0.05 e or more.", "A Bader charge is not an oxidation state: in a salt it's usually smaller, and in an alloy it also counts how the atoms share the space.", "Our own script averages the atoms' charges, and gives any maximum of the density on a bond between two like atoms of a non-metal or metalloid to those atoms.", "Electrons between the atoms, as in an electride, count as an atom's unless the density has a maximum there.", "The values leave out spin–orbit coupling.", "The remaining notes are on the crystal's structure and ground state.", "r²SCAN puts the magnetic metals Cr, Fe and Co too low in energy beside many of their compounds, so one that has been made can seem unstable, most of all where that element is among its competing phases.", "r²SCAN can give a metal moments that are too large, or that the real one lacks, and can choose the wrong order."], "structure": {"cell": {"a": 3.172, "c": 9.668}, "sites": [["Hf", "1a", 0, 0, 0], ["Hf", "2g", 0, 0, 0.3224], ["Fe", "2h", 0.5, 0.5, 0.1676], ["Ir", "1d", 0.5, 0.5, 0.5]], "relaxed_in": "r²SCAN", "starting_structure": "a calculated one from the Alexandria database"}, "values": {"mean_charges_e": {"Hf": 1.42, "Fe": -1.25, "Ir": -1.76}, "charges_of_unlike_sites_e": {"Hf1": 1.29, "Hf2": 1.49}, "mean_basin_volumes_Å3": {"Hf": 13.5, "Fe": 17.1, "Ir": 22.4}}, "ground_state": {"method": "r²SCAN", "program": "our DFT code", "energy_above_hull_meV_per_atom": 85, "magnetic_order": "ferromagnetic"}, "run_times": {"this_property": ["Our DFT code, r²SCAN single point with Bader charges (6 atoms, 968 k-points, spin-polarised): 1.9 min on 4 vCPUs (Intel Xeon)."]}}